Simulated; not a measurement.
{"formula": "SrPdZnGa2", "space_group": "I-4m2", "property": "Bader charges", "method": {"name": "r²SCAN, with Bader's analysis of the density", "program": "our DFT code", "known_error": "In our tests on over 100 crystals, our DFT code's and VASP's mean charges of an element differed by 0.01 e in the median, and by about 0.3 e at most, in perchlorates, where our DFT code's match a calculation with all the electrons."}, "notes": ["A Bader charge is not an oxidation state: in a salt it's usually smaller, and in an alloy it also counts how the atoms share the space.", "Our own script averages the atoms' charges, and gives any maximum of the density on a bond between two like atoms of a non-metal or metalloid to those atoms.", "Electrons between the atoms, as in an electride, count as an atom's unless the density has a maximum there."], "values": {"mean_charges_e": {"Sr": 1.4, "Pd": -0.84, "Zn": -0.15, "Ga": -0.21}, "mean_basin_volumes_Å3": {"Sr": 18.9, "Pd": 23.2, "Zn": 18.1, "Ga": 20.4}}, "structure": {"cell": {"a": 4.442, "c": 10.242}, "sites": [["Sr", "2a", 0, 0, 0], ["Pd", "2c", 0, 0.5, 0.25], ["Zn", "2d", 0, 0.5, 0.75], ["Ga", "4e", 0, 0, 0.3715]], "relaxed_in": "r²SCAN", "starting_structure": "a calculated one from the Alexandria database"}, "ground_state": {"method": "r²SCAN", "program": "our DFT code", "energy_above_hull_meV_per_atom": 41, "magnetic_order": "none"}, "run_times": {"this_property": ["Our DFT code, r²SCAN single point with Bader charges (5 atoms, 864 k-points): 27 s on 4 vCPUs (AMD EPYC)."]}}